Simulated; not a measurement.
{"fragment": "SiC", "formula": "SiC", "face": "CoSi₂(111)", "about": "Part of a survey of atoms and small clusters of C, B, Si and P, some with N or O, which a precursor or co-reactant might leave in the thermal atomic layer deposition of CoSi2 on itself. The slab was cut from the crystal at rev-vdW-DF2's lattice (a = 5.349 Å), and is 10.7 Å thick, with its lowest 50% of atoms held and Si outermost. In rev-vdW-DF2 it had the lowest surface energy of 18 endings of 9 low-index faces that aren't polar, each in its smallest cell, at chemical potentials midway between those of the film's equilibria with its two neighbouring solids. In rev-vdW-DF2's tests of this slab with Cl, CO and an adatom, a finer k-mesh than the energies' moved an energy of adsorption by up to 0.02 eV (1.6%), a wider cell (where the site was the same) by 0.01 eV (1.2%), and more held layers by 0.09 eV (7.5%), where the percentages are of those energies' mean size.", "method": "Plane-wave PAW DFT. rev-vdW-DF2 made the structures and vibrations, from starts that learned potentials proposed, and r²SCAN+rVV10, optB88-vdW and RPBE are single points on those structures. optB88-vdW is close kin to rev-vdW-DF2, so their agreement shows little, and RPBE has no dispersion, so it binds large fragments too weakly. A star marks what is adsorbed. Each fragment is alone in its cell on a clean face, where a film that grows is crowded and rough. Energies are electronic, with no zero-point energy unless they say so. The slab is Co36Si72, with its lowest 54 atoms held, in a cell of 1.12 nm² by 25 Å, with a dipole correction. Its k-mesh is 2×2 shifted for structures and 3×3 shifted for energies, which are extrapolated from a Gaussian smearing of 0.2 eV. Each energy had a search for lower electronic states. rev-vdW-DF2's also tested for a magnet, and the other methods have spin only where it found one. Free molecules and solids were relaxed in rev-vdW-DF2 too, in cells and meshes of their own, and each method has one cutoff for them and the slab. Atoms count as bonded within 1.22 times the sum of their covalent radii plus 0.1 Å, and hollows of different stacking aren't told apart. Wavenumbers are with the slab held still, so by the reduced mass the stretch of a bond to one of its atoms is too low, by up to about half where that atom is much the lighter.", "search": "The learned potential PET-MAD relaxed 40 starts, which were made by docking it at random sites. It then tried 16 changes to the lowest. Another learned potential relaxed 48 more starts. DFT relaxed 2 of the proposed structures.", "known_errors": ["Against 9 binding energies of H, O and small molecules on Ru, Rh and Ir, derived from measurements, the mean absolute error was 0.33 eV (29% of the mean size) in rev-vdW-DF2, 0.49 (43%) in r²SCAN+rVV10, 0.33 (29%) in optB88-vdW and 0.29 (25%) in RPBE. In rev-vdW-DF2, all of them were too strong. RPBE's error is mostly that of NH₃ and two alkanes, which it binds too weakly or not at all. In rev-vdW-DF2, 7 differences between them of over 0.2 eV (0.61 on average) were 25% off, and 100% had the right sign. So rev-vdW-DF2 missed our pass mark (0.2 eV and 25%, with differences under 50% off and 85% right in sign). Trends between faces are barely tested. No measured case had a halogen, a precursor or a large ligand, or was on Mo or a compound.", "No measured case had B, Si, P, a bare cluster or a C–C scission, and the error in an energy of formation grows with each atom.", "A random 75 early fragments were searched again, about three times as hard and from another seed. In rev-vdW-DF2 that found a state over 0.1 eV lower (3% of a mean formation energy) in 6 of them, by at most 0.8 eV. The larger ones among them had had about 50 to 65 starts on PET-MAD, where later ones have 112."], "formation_energy_eV": {"reaction": "CH4(g) + SiH4(g) → SiC* + 4 H2(g)", "rev-vdW-DF2": 2.08, "r²SCAN+rVV10": 2.14, "optB88-vdW": 2.26, "RPBE": 2.67, "range": "0.59 eV, 26% of their mean size (0.18 eV without RPBE)", "signs": "agree"}, "in_rev-vdW-DF2": {"bonded": "C to 2 Co and 2 Si; Si to 1 Co and 2 Si", "bonds_to_the_slab_Å": {"C1–Si(s)": [1.79, 2.0], "C1–Co(s)": [2.02, 2.02], "Si2–Si(s)": [2.45, 2.45], "Si2–Co(s)": [2.55]}, "own_bonds_Å": {"C1–Si2": 1.91}, "bader_charge_e": -1.38, "bader_charges_e": {"C1": -2.13, "Si2": 0.75}, "work_function_eV": {"clean": 5.15, "with_it": 4.96}, "d_band_centre_of_the_bonded_atoms_when_clean_eV": -1.26, "largest_move_of_a_slab_atom_Å": 0.51, "wavenumbers_cm-1": "200 205 250 428 478 854", "poses_and_their_eV_above_it_on_the_structures_mesh": [["C to 2 Co and 2 Si; Si to 1 Co and 2 Si", 0.0], ["C to 1 Co and 1 Si; Si to 1 Co and 2 Si", 0.38]], "structure_Å": "C1 0.00 0.00 0.27; Si2 1.34 -0.77 1.39; Si(s) 0.81 -0.47 -1.49; Co(s) 0.67 1.70 -0.59; Co(s) -1.14 -1.43 -0.59; Si(s) -1.55 0.89 0.27; Co(s) 2.64 -1.52 -0.68; Si(s) 0.76 -2.72 0.03; Si(s) 2.74 0.70 0.03"}, "run_times": ["a search for a fragment's poses with the learned potential PET-MAD (110 atoms): 216 s on 16 vCPUs (AMD EPYC).", "relaxations with a learned potential, and not DFT (110 atoms): 7 s on one shared H100.", "rev-vdW-DF2 relaxation of a slab, 3 runs (108 to 110 atoms): 32 to 67 s each on 16 vCPUs (AMD EPYC).", "rev-vdW-DF2 single point on a slab, with a search for lower electronic states, 3 runs (108 to 110 atoms): 21 to 375 s each on 16 vCPUs (AMD EPYC, Intel Xeon).", "r²SCAN+rVV10 single point on a slab, with a search for lower electronic states, 2 runs (108 to 110 atoms): 135 to 158 s each on 16 vCPUs (AMD EPYC).", "optB88-vdW single point on a slab, with a search for lower electronic states, 2 runs (108 to 110 atoms): 38 to 125 s each on 16 vCPUs (AMD EPYC, Intel Xeon).", "RPBE single point on a slab, with a search for lower electronic states, 2 runs (108 to 110 atoms): 28 to 31 s each on 16 vCPUs (AMD EPYC).", "rev-vdW-DF2 force constants of an adsorbate by finite differences in the DFT code (110 atoms): 151 s on 16 vCPUs (AMD EPYC)."]}